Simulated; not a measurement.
{"subject": "Segregation of Mo in place of Ni to the (110) twin boundary of NiSi (MnP type)", "series": ["Guests in place of Ni at the (110) twin boundary of NiSi (MnP type), in which the guest changes", "Mo in place of Ni at the grain boundaries of NiSi (MnP type), in which the boundary changes"], "method": "Plane-wave PAW r²SCAN, at a cutoff of 480 eV, with no spin–orbit coupling, zero-point energy or entropy. The periodic cell has 144 sites and one guest for every 0.68 nm² of the boundary, 8.3 Å from its images. Its size is fixed, and its second boundary, whose atoms are held, is 12.5 Å away. The learned potential PET-MAD proposed forms at the boundary from 42 starts. r²SCAN relaxed 5 of those forms, mostly the likeliest to be lowest. The perfect crystal, in a cell of 96 sites, was searched likewise. Throughout, the perfect crystal included, the guest replaces one Ni atom. It may prefer another sort of site, which isn't compared here. A guest beside a vacancy wasn't tried, and a large one may lie lower there. Relaxations ran to 0.015 eV/Å, looser than the program's default, on 6 k-points with a Gaussian smearing of 0.25 eV. Each energy is a single point on 36 k-points, at a smearing of 0.15 eV, with a search for lower electronic states, extrapolated to no smearing. In those the program solves a few k-points and interpolates to the rest, which isn't its default, and the search's trials take a coarser mesh. The other cells' meshes are about as dense. The other methods are such single points on r²SCAN's lowest structures, scaled to their own volume of NiSi: PBEsol (360 eV, lengths × 0.9978) and RPBE (360 eV, lengths × 1.0162). Neighbours are an element's atoms up to 1.25 times as far as its nearest. A segregation energy is a form's energy less that of the guest's lowest form in the perfect crystal, so a negative one means that the boundary binds it. Whether the guest would dissolve or precipitate isn't tested.", "known_errors": "In our tests on 6 cases in conducting compounds, twice the area moved the lowest segregation energy by 0.03 eV on average (3% of the mean size, and at most 0.05 eV), and the change in the work of separation by 0.02 eV on average (2% of the mean size, and at most 0.03 eV). Harder searches on other potentials found a form over 0.05 eV lower, in the bulk or at the boundary, in 1 of 20 random cases, and on the faces in 1 of 20. The wider cells were of NiAl, RuAl and TiN, the searches were in those, ZrN and TaN, and neither had a silicide or an antisite.", "lab_check": "Too few measurements could be compared to pass or fail our segregation energies in conducting compounds. Against the only one, a loosely measured free energy in NiAl, r²SCAN bound the guest too strongly, by 438% of the measured size.", "clean_boundary": {"method": "r²SCAN", "crystal": "MnP type", "disorientation_deg": 66.63, "energy_J_m2": 0.647, "excess_volume_A": -0.05, "work_of_separation_J_m2": 3.24, "roomiest_hole_radius_A": 1.94, "roomiest_hole_radius_in_the_bulk_A": 1.93, "repeat_in_coincidence_cells": 1, "found_by": "A search of 999 trials on interatomic potentials, ranked by the learned PET-MAD, varied the grains' slide, the boundary's number of atoms and its repeat, at the crystal's composition. r²SCAN relaxed the lowest candidates, and this is the lowest of those that ended soundly, or the simplest that ties with it."}, "in_the_perfect_crystal": [{"form": "in place of Ni", "r²SCAN": {"site_without_the_guest": {"neighbours": "6 Si at a mean 2.34 Å and 4 Ni at a mean 2.67 Å", "Voronoi_volume_A3": 11.5}, "guest_to_neighbours_A": {"Si": [2.35, 2.44, 2.45, 2.45, 2.45, 2.49], "Ni": [2.7, 2.7, 2.71, 2.78, 3.26, 3.26]}, "guest_Voronoi_volume_A3": 12.7, "largest_move_of_the_host_A": 0.15, "guest_Bader_charge_e": 0.14}}], "at_the_boundary": [{"form": "in place of Ni, 1.3 Å from the plane", "such_places_per_nm2": 5.88, "r²SCAN": {"site_without_the_guest": {"neighbours": "6 Si at a mean 2.38 Å and 5 Ni at a mean 2.66 Å", "Voronoi_volume_A3": 11.4}, "guest_to_neighbours_A": {"Si": [2.38, 2.43, 2.44, 2.46, 2.5, 2.59], "Ni": [2.62, 2.72, 2.74, 2.76, 2.8]}, "guest_Voronoi_volume_A3": 12.6, "largest_move_of_the_host_A": 0.22, "guest_Bader_charge_e": 0.22, "segregation_energy_eV": -0.42}}, {"form": "in place of Ni, 1.3 Å from the plane (the roomiest site)", "such_places_per_nm2": 5.88, "r²SCAN": {"site_without_the_guest": {"neighbours": "6 Si at a mean 2.39 Å and 5 Ni at a mean 2.69 Å", "Voronoi_volume_A3": 11.8}, "guest_off_that_site_A": 0.42, "guest_to_neighbours_A": {"Si": [2.43, 2.43, 2.45, 2.47, 2.47, 2.7, 2.71], "Ni": [2.62, 2.73, 2.8, 2.8, 3.15, 3.16]}, "guest_Voronoi_volume_A3": 12.8, "largest_move_of_the_host_A": 0.29, "guest_Bader_charge_e": 0.21, "segregation_energy_eV": -0.38}}, {"form": "in place of Ni, 2.9 Å from the plane", "such_places_per_nm2": 5.88, "r²SCAN": {"site_without_the_guest": {"neighbours": "6 Si at a mean 2.34 Å and 5 Ni at a mean 2.79 Å", "Voronoi_volume_A3": 11.5}, "guest_to_neighbours_A": {"Si": [2.37, 2.41, 2.44, 2.48, 2.5, 2.51], "Ni": [2.61, 2.72, 2.73, 2.76, 3.01]}, "guest_Voronoi_volume_A3": 12.6, "largest_move_of_the_host_A": 0.22, "guest_Bader_charge_e": 0.19, "segregation_energy_eV": -0.25}}, {"form": "in place of Ni, 2.7 Å from the plane", "such_places_per_nm2": 5.88, "r²SCAN": {"site_without_the_guest": {"neighbours": "6 Si at a mean 2.34 Å and 5 Ni at a mean 2.81 Å", "Voronoi_volume_A3": 11.6}, "guest_to_neighbours_A": {"Si": [2.36, 2.42, 2.44, 2.49, 2.5, 2.51], "Ni": [2.71, 2.74, 2.74, 2.83, 3.07, 3.38]}, "guest_Voronoi_volume_A3": 12.9, "largest_move_of_the_host_A": 0.21, "guest_Bader_charge_e": 0.18, "segregation_energy_eV": -0.22}}, {"form": "in place of Ni, on the plane (the tightest site)", "such_places_per_nm2": 5.88, "r²SCAN": {"site_without_the_guest": {"neighbours": "6 Si at a mean 2.32 Å and 5 Ni at a mean 2.78 Å", "Voronoi_volume_A3": 11.2}, "guest_to_neighbours_A": {"Si": [2.39, 2.42, 2.44, 2.45, 2.46, 2.47], "Ni": [2.63, 2.65, 2.76, 2.77, 3.11, 3.28]}, "guest_Voronoi_volume_A3": 12.5, "largest_move_of_the_host_A": 0.21, "guest_Bader_charge_e": 0.1, "segregation_energy_eV": -0.09}}], "lowest_form": {"segregation_energy_eV": {"r²SCAN": -0.42, "PBEsol": -0.41, "RPBE": -0.4}, "agreement": "The methods agree on the sign. In r²SCAN, PBEsol and RPBE the boundary binds the guest. They span 0.02 eV, or 5% of the largest."}, "cohesion": {"method": "The cell is parted at a cut whose work is within 3% of the least that was found for the clean boundary, by 13 Å of vacuum, with a dipole correction, and relaxed. The change in the work of separation is the guest's energy on the faces less that in its lowest form at the boundary (Rice and Wang's measure), so a positive one strengthens it and a negative one embrittles it. This is ideal brittle parting, with no plasticity, and it matters only as far as the guest gathers there. r²SCAN relaxed 7 of the potential's forms on the faces.", "lab_check": "Too few measurements could be compared to pass or fail our changes to cohesion in conducting compounds. r²SCAN had the right sign for 0 of 2 guests that mechanical tests find to strengthen NiAl's boundaries, or for 2 of 2 with the guest left where the cut finds it. No other compound was checked.", "doubts": ["Some of these results are doubtful; see the notes after them."], "with_the_guest_in_its_lowest_form_on_or_just_under_either_face": {"form": "in place of Ni, 1.1 Å beneath the outermost plane of a face that ends in Ni and Si", "r²SCAN": {"site_without_the_guest": {"neighbours": "6 Si at a mean 2.40 Å and 4 Ni at a mean 2.66 Å", "Voronoi_volume_A3": 13.0}, "guest_off_that_site_A": 0.44, "guest_to_neighbours_A": {"Si": [2.44, 2.45, 2.46, 2.47, 2.5, 2.68], "Ni": [2.59, 2.64, 2.87, 3.09, 3.15]}, "guest_Voronoi_volume_A3": 15.9, "largest_move_of_the_host_A": 0.23, "guest_Bader_charge_e": 0.25, "change_in_work_function_eV": -0.04, "segregation_energy_eV": -0.38}, "change_in_work_of_separation_eV_per_guest": {"r²SCAN": 0.04, "PBEsol": 0.03, "RPBE": 0.17}, "at_this_coverage": {"r²SCAN": {"J_m2": 0.01, "percent_of_the_clean_work": 0.3}}, "agreement": "In RPBE it raises the work of separation of the boundary. In r²SCAN and PBEsol the value is within 0.05 eV of zero. They span 0.14 eV, or 82% of the largest."}, "with_the_guest_left_where_that_cut_finds_it": "That cut misses the guest, which stays 1.1 Å under a face.", "notes_on_the_results": {"doubts": ["So its faces are metastable, and the value of a guest that disturbs them is unsure by up to about 0.3 eV."]}}, "structure": {"about": "The lowest form at the boundary, relaxed in r²SCAN, in Å, from the guest outwards. The boundary is normal to z.", "cell": [[5.569, 6.108, 0.0], [-5.569, 6.108, 0.0], [0.0, 0.0, 25.082]], "atoms": "Mo 0.00 0.00 0.00; Si -1.47 -1.54 -1.07; Si 2.31 0.68 0.29; Si -0.46 2.30 -0.67; Si 1.56 -1.75 0.75; Si 1.46 0.03 -2.03; Si -1.31 1.38 1.75; Ni -2.05 -0.93 1.34; Ni 0.86 2.22 1.31; Ni 0.15 -0.08 2.73; Ni -2.01 0.83 -1.70; Ni 0.80 -2.19 -1.56; Si -0.43 -2.27 2.15; Si -3.24 0.67 0.25; Ni 0.17 1.72 -2.86; Ni -2.61 2.86 -0.12; Ni 3.65 -0.85 1.29; Si -0.43 -3.90 -0.69; Si 2.34 -0.78 3.18; Si -0.46 -2.08 -3.47; Ni 3.65 0.79 -1.64; Ni 2.97 2.84 -0.07; Si -1.35 0.33 -3.87; Si 1.44 1.65 3.53; Si 2.37 2.52 -2.40; Ni 0.85 -3.95 1.23; Ni -2.66 -1.36 -3.01; Ni 0.87 3.95 -1.50; Ni 0.85 -0.39 -4.31; Ni 2.96 -1.36 -2.97; Si -0.48 3.79 2.26; Si 4.19 -1.47 -0.98; Ni -1.95 0.95 4.03; Si -3.25 -0.77 3.23; Si -4.17 0.07 -2.06; Si 1.47 4.38 0.82; Ni 0.84 -2.21 4.12; Si 4.26 1.38 1.67; Ni -2.61 -3.04 2.61; Ni -2.66 3.07 2.58; Si 2.31 -3.57 -2.44; Si -0.45 -0.49 4.94; Ni 0.13 -4.32 -2.94; Si -0.42 4.00 -3.41; Si 1.40 1.87 -4.81; Ni -1.95 2.60 -4.33; Ni -5.42 -0.03 -0.09; Ni 3.64 0.95 4.00; Si -1.36 -2.94 4.53; Si -1.39 3.17 4.55; Si 4.22 0.35 -3.87; Ni 0.16 1.75 5.46; Ni 0.82 3.91 4.17; Si 1.40 -4.49 3.51; Ni -1.96 -3.50 -4.38; Ni -5.41 -0.12 2.61; Si 2.36 -1.80 -5.23; Ni -2.63 -1.24 5.45; Si -0.43 -0.25 -6.21; Ni 0.16 -2.51 -5.74; Ni 2.93 -1.23 5.43; Ni -2.63 0.48 -5.77; Ni -4.74 -0.39 -4.31; Si -3.23 -1.79 -5.25; Si 2.35 1.02 5.93; Ni 2.94 0.48 -5.77; Si 1.42 -4.23 -4.85; Ni 0.15 3.60 -5.72; Si -3.24 1.02 5.93; Ni 0.84 -0.40 6.86; Ni 0.15 -4.35 5.46; Si 1.43 -2.65 6.35; Si 5.12 -0.47 4.92; Si -1.35 2.19 -6.64; Ni 0.84 1.46 -7.10; Si 1.43 3.44 6.37; Si -1.36 -1.13 7.34; Ni -1.95 2.71 6.80; Ni -1.95 -1.67 -7.14; Si -1.35 -3.93 -6.66; Si -0.43 1.31 7.73; Ni -1.94 -3.39 6.81; Si 5.13 -0.25 -6.21; Si 1.43 -2.42 -7.67; Ni 3.62 -1.67 -7.14; Ni -4.74 -0.41 6.85; Si 2.38 0.06 -8.03; Ni 0.17 -0.68 -8.43; Si 4.21 -1.13 7.34; Ni 0.84 -4.65 -7.11; Si 1.42 3.69 -7.66; Si -3.19 0.06 -8.03; Ni 0.16 -2.54 8.27; Ni -2.63 0.58 8.22; Ni 2.94 0.59 8.22; Ni 0.15 3.57 8.27; Si -0.43 -4.80 7.72; Si -0.40 1.61 -9.06; Ni -2.63 2.28 -8.57; Si 1.44 -0.84 9.15; Ni 2.93 2.29 -8.57; Si 2.35 2.84 8.71; Si 2.35 -3.27 8.71; Si -1.34 -2.11 -9.36; Ni 0.84 1.41 9.63; Ni -1.94 -1.57 9.60; Ni 0.17 5.43 -8.44; Si -4.13 -0.84 9.14; Si -0.40 -4.50 -9.06; Ni -1.90 0.15 -9.96; Si -1.34 4.00 -9.36; Si -1.35 0.65 10.16; Ni 3.63 -1.57 9.60; Ni 0.82 -2.75 -9.99; Si 1.52 -0.57 -10.32; Ni 0.82 3.36 -9.99; Ni 3.67 0.15 -9.96; Ni 0.84 -4.70 9.63; Si -0.41 -2.98 10.52; Si -0.41 3.13 10.52; Si 4.22 0.65 10.16; Ni 0.15 -0.76 11.06; Si -4.05 -0.57 -10.32; Si 2.32 1.84 -10.88; Ni 0.19 1.01 -11.30; Ni -2.62 2.38 10.93; Si -3.25 1.84 -10.88; Ni 2.95 2.38 10.93; Ni -2.60 -2.05 -11.29; Si -0.47 -1.21 -11.71; Ni 2.97 -2.05 -11.29; Si 2.38 -1.44 11.55; Si 1.45 0.94 11.85; Si -3.19 -1.44 11.55; Ni 0.15 5.35 11.06; Ni 0.19 -5.10 -11.30; Si -1.27 2.48 -12.27; Si -4.12 0.94 11.85; Ni -1.96 0.30 12.48; Si -0.47 4.89 -11.71; Ni 0.88 -2.91 12.45; Si -1.27 -3.62 -12.27; Ni 0.88 3.20 12.45; Ni 3.61 0.30 12.48"}, "run_times": ["relaxations with the learned potential PET-MAD, which propose the guest's sites, 3 runs (96 to 144 atoms): 85 to 481 s each on 16 vCPUs (AMD EPYC).", "r²SCAN relaxation, 22 runs (96 to 144 atoms): 98 to 1,161 s each on 8 vCPUs (AMD EPYC, Intel Xeon).", "r²SCAN single point, with a search for lower electronic states, in the DFT code, 2 runs (96 atoms): 336 to 560 s each on 8 vCPUs (AMD EPYC).", "PBEsol stresses of the perfect crystal, for its lattice, in the DFT code (8 atoms): 54 s on 16 vCPUs (AMD EPYC).", "PBEsol single point, with a search for lower electronic states, in the DFT code, 2 runs (96 atoms): 165 to 241 s each on 8 vCPUs (AMD EPYC).", "RPBE stresses of the perfect crystal, for its lattice, in the DFT code (8 atoms): 49 s on 16 vCPUs (AMD EPYC).", "RPBE single point, with a search for lower electronic states, in the DFT code, 2 runs (96 atoms): 156 to 288 s each on 8 vCPUs (AMD EPYC).", "r²SCAN single point, with a search for lower electronic states, in the DFT code, 8 runs (144 atoms): 38 to 67 s each on one H200.", "r²SCAN single point, with a search for lower electronic states, in the DFT code (144 atoms): 42 s on one H100.", "PBEsol single point, with a search for lower electronic states, in the DFT code, 4 runs (144 atoms): 25 to 39 s each on one H200.", "PBEsol single point, with a search for lower electronic states, in the DFT code (144 atoms): 23 s on one H100.", "RPBE single point, with a search for lower electronic states, in the DFT code, 4 runs (144 atoms): 23 to 34 s each on one H200.", "RPBE single point, with a search for lower electronic states, in the DFT code (144 atoms): 23 s on one H100.", "r²SCAN single point, with a search for lower electronic states, in the DFT code (144 atoms): 649 s on 16 vCPUs (AMD EPYC)."]}